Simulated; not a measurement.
{"material": "amorphous SiO₂/largely crystalline HfO₂ with an oxide layer of 75% Ca and 25% Nb", "family": "dipole layers between amorphous silica and largely crystalline hafnia", "design": {"dopant": "Nb", "codopant": "Ca", "share": 75}, "added_cations_1e14_per_cm2": {"Ca": 5.44, "Nb": 1.81}, "method": "Learned potentials made this structure. NEP89 quenched the two films, and PET-MAD relaxed them, and then, with every mass set to 25 u, melted the middle of the stack at 5000 K, held it at 3200 K for 4.5 ps, cooled it to 1400 K in 9 ps and then to 100 K, and relaxed it. r²SCAN at 500 eV (PAW, Γ point, dipole correction) then relaxed it for up to 12 steps, towards 0.12 eV/Å. Atoms tagged 0 stayed where the potentials put them, and those tagged 2 moved as one body. The undoped stacks' and crystalline oxides' values were calculated beforehand in the DFT code, with the same PAW files. A threshold shift is the vacuum step of a blank, which is the same stack with a layer of HfO₂, less this stack's.", "check_against_measurements": "This method missed its check: for six elements, differences between mean shifts were 0.32 V off, where 0.25 was allowed and predicting no change gives 0.44. That supports a large change's direction, and not its size. The other quantities are unchecked. No measured shift was compared for Ca. No measured shift was compared for Nb.", "limits": "There is no silicon channel, gate metal or fixed charge, and the layer was put at the interface by hand. The potentials have no explicit long-range electrostatics. PET-MAD's energies favour large dipoles more than r²SCAN's do, so it probably exaggerates differences between layers. The slab's free faces can set its gap. The melt's height is fixed by an assumed volume for each oxide, which the added thickness mostly repeats.", "note": "This is one small glass. Its step scatters from glass to glass by 0.6 to 1.2 V, depending on the layer, so only the mean of many is a prediction. A state's shares are as the DFT code divides it among the atoms, and another division would give other shares.", "zero_of_the_shifts": "The blank only adds HfO₂ to HfO₂, which should shift nothing, yet its vacuum step lies 0.26 ± 0.05 V from that of the stack with no layer, for an unknown cause. So the zero of these shifts is unsure by about that much, and those from the blank were mostly more negative than the measured ones.", "threshold_shift_of_all_cells_V": {"mean": -0.777, "standard_error": 0.077, "cells": 128, "mean_from_the_stack_with_no_layer": -0.513}, "r2SCAN": {"vacuum_step_hafnia_less_silica_eV": -1.488, "slab_gap_eV": 3.334, "highest_filled_state_shares": {"O": 0.94, "Si": 0.04, "Hf": 0.0, "Nb": 0.0, "Ca": 0.01}, "lowest_empty_state_shares": {"O": 0.3, "Si": 0.0, "Hf": 0.03, "Nb": 0.65, "Ca": 0.02}, "threshold_shift_V": 0.754, "largest_force_left_eV_per_angstrom": 0.09, "dopants": {"Ca": {"effective_coordination_number": 4.53, "oxygen_bond_angstrom": 2.301, "share_of_its_oxygens_on_Si": 0.32, "share_of_its_oxygens_on_Hf": 0.6}, "Nb": {"effective_coordination_number": 5.07, "oxygen_bond_angstrom": 1.955, "share_of_its_oxygens_on_Si": 0.11, "share_of_its_oxygens_on_Hf": 0.56}}, "Si_O_Si_bridges": 45, "oxygens_on_one_Si": 6, "O_O_bonds": 0}, "structure_from_the_learned_potentials": {"cell_angstrom": [10.5, 10.5, 29.0], "elements": "O O Si O O O O O O O Si O O O Si Si O O Si Si O O Si Si O O Si O Si Si O Si Si Si Si Si O Si Si O Si O Si O O O O O Si O O O O O O Si O O O O O O O Si O O Si O O O O O O Hf Hf Hf O O O Hf O O O O O Hf O O O Hf Hf Hf O O O Hf O O O O O Hf O O O O O O O Hf O O O O Hf O Hf O O Hf Hf O O O Hf O O O O O Hf O Hf Hf Hf Hf O Hf O O O Hf O Hf Nb O O O O Ca Ca O O Ca O Ca Ca O O Nb Ca O O", "tags": "1010001011010010111101101000001110001111111110101111000010000010000101112211222121112211111212222121121221212212111112122111222222211112111222211111111111111111111", "positions_angstrom": [[8.596, 9.098, 9.986], [10.096, 2.97, 6.12], [1.329, 9.704, 11.298], [10.276, 7.886, 8.243], [8.275, 9.634, 7.6], [0.673, 5.413, 7.362], [8.11, 3.925, 10.507], [6.567, 9.819, 5.455], [1.123, 6.316, 9.807], [1.206, 0.654, 12.005], [7.968, 6.648, 6.469], [6.286, 6.239, 13.369], [10.433, 0.871, 7.665], [6.603, 4.826, 8.461], [6.718, 7.13, 12.154], [10.237, 1.318, 6.11], [4.009, 4.236, 12.864], [9.928, 1.971, 13.572], [8.093, 0.08, 10.602], [2.216, 5.549, 10.696], [8.426, 7.992, 5.613], [3.779, 2.19, 11.149], [4.868, 3.181, 11.965], [3.906, 7.888, 8.019], [3.503, 6.503, 10.959], [9.047, 0.356, 5.486], [1.273, 0.52, 8.496], [5.052, 3.951, 6.64], [8.095, 9.594, 5.987], [8.754, 8.41, 8.552], [5.588, 4.044, 10.818], [3.989, 8.023, 10.973], [3.146, 2.69, 9.723], [2.573, 0.771, 5.956], [4.541, 2.48, 7.09], [5.128, 10.182, 6.12], [2.862, 9.1, 11.559], [0.533, 2.089, 12.411], [9.316, 9.042, 12.751], [8.085, 7.979, 12.562], [6.823, 4.815, 10.099], [5.404, 8.18, 11.764], [2.419, 4.334, 13.27], [2.706, 4.23, 9.896], [1.638, 5.244, 12.166], [2.347, 10.496, 7.392], [6.54, 0.228, 10.597], [4.578, 6.407, 7.87], [9.269, 2.934, 9.975], [10.473, 2.901, 11.101], [6.964, 6.304, 10.745], [8.818, 1.376, 9.871], [7.896, 7.128, 8.038], [5.435, 1.147, 6.802], [3.135, 2.264, 6.294], [9.962, 4.317, 7.082], [8.758, 10.438, 12.122], [4.354, 2.448, 8.697], [2.32, 7.533, 7.78], [6.473, 6.124, 6.112], [8.878, 5.3, 6.359], [1.109, 0.936, 5.275], [4.173, 8.538, 9.46], [0.96, 6.769, 8.256], [9.624, 3.639, 8.529], [4.681, 8.892, 7.006], [5.628, 5.337, 7.263], [1.863, 1.848, 9.227], [3.78, 10.468, 5.196], [0.233, 8.704, 11.957], [2.522, 4.968, 14.71], [1.11, 9.927, 9.691], [5.732, 5.705, 21.793], [6.987, 2.203, 23.374], [9.374, 2.008, 15.432], [7.753, 2.232, 19.919], [8.455, 5.707, 21.98], [5.733, 2.204, 21.792], [5.695, 0.454, 23.749], [5.099, 7.505, 18.318], [5.693, 7.46, 23.749], [0.92, 9.264, 17.882], [3.929, 0.26, 20.174], [10.055, 0.37, 16.389], [0.44, 3.956, 23.741], [9.571, 7.456, 22.267], [3.656, 9.204, 18.126], [10.422, 7.434, 16.468], [6.586, 3.805, 19.461], [4.994, 0.326, 18.437], [10.346, 0.56, 18.501], [6.989, 9.202, 23.374], [6.634, 0.589, 19.628], [3.207, 2.206, 21.989], [5.735, 9.2, 21.791], [9.569, 3.955, 22.266], [0.441, 0.455, 23.742], [1.334, 7.521, 19.724], [8.457, 9.204, 21.981], [3.688, 4.154, 20.062], [9.058, 7.49, 20.209], [4.319, 7.458, 22.279], [1.323, 0.314, 19.831], [8.136, 7.454, 23.797], [2.881, 3.956, 23.801], [6.587, 7.48, 19.907], [5.693, 3.958, 23.75], [5.195, 4.0, 16.233], [8.134, 3.956, 23.793], [1.732, 9.204, 23.374], [9.094, 3.941, 20.154], [0.439, 7.455, 23.742], [5.048, 0.182, 16.368], [7.573, 1.367, 15.487], [7.583, 5.708, 19.707], [9.876, 3.766, 16.223], [10.008, 3.903, 18.188], [0.483, 5.7, 21.785], [8.938, 5.803, 18.259], [1.733, 5.703, 23.373], [6.988, 5.706, 23.374], [3.89, 7.433, 20.108], [8.734, 2.116, 18.192], [0.796, 2.375, 18.366], [9.57, 0.456, 22.268], [3.205, 9.208, 21.989], [2.88, 0.456, 23.804], [3.205, 5.707, 21.987], [0.48, 2.203, 21.787], [8.136, 0.454, 23.796], [4.321, 0.456, 22.28], [1.025, 5.261, 18.508], [10.191, 7.501, 18.499], [2.441, 9.238, 19.749], [7.637, 9.202, 19.807], [4.321, 3.958, 22.277], [3.595, 5.862, 18.009], [4.959, 4.17, 18.147], [2.202, 7.993, 15.39], [0.482, 9.201, 21.787], [8.453, 2.205, 21.98], [1.734, 2.205, 23.373], [2.879, 7.456, 23.802], [2.552, 5.823, 19.767], [3.838, 9.33, 15.626], [6.332, 9.167, 18.115], [2.157, 10.394, 15.723], [4.407, 9.671, 13.992], [4.396, 2.203, 18.228], [7.665, 9.763, 16.253], [2.541, 2.181, 19.766], [6.213, 5.84, 18.129], [4.848, 7.746, 16.217], [5.508, 2.084, 15.168], [9.76, 9.174, 14.35], [4.968, 0.179, 11.999], [4.837, 5.746, 14.843], [5.621, 2.183, 12.937], [1.765, 2.871, 13.134], [0.703, 9.127, 15.816], [1.677, 5.963, 16.344], [8.911, 9.179, 18.249], [9.12, 0.457, 20.193]]}, "structure_after_r2SCAN": {"cell_angstrom": [10.5, 10.5, 29.0], "elements": "O O Si O O O O O O O Si O O O Si Si O O Si Si O O Si Si O O Si O Si Si O Si Si Si Si Si O Si Si O Si O Si O O O O O Si O O O O O O Si O O O O O O O Si O O Si O O O O O O Hf Hf Hf O O O Hf O O O O O Hf O O O Hf Hf Hf O O O Hf O O O O O Hf O O O O O O O Hf O O O O Hf O Hf O O Hf Hf O O O Hf O O O O O Hf O Hf Hf Hf Hf O Hf O O O Hf O Hf Nb O O O O Ca Ca O O Ca O Ca Ca O O Nb Ca O O", "tags": "1010001011010010111101101000001110001111111110101111000010000010000101112211222121112211111212222121121221212212111112122111222222211112111222211111111111111111111", "positions_angstrom": [[8.536, 9.114, 9.968], [10.096, 2.97, 6.12], [1.203, 9.707, 11.293], [10.276, 7.886, 8.243], [8.275, 9.634, 7.6], [0.673, 5.413, 7.362], [8.056, 3.948, 10.504], [6.567, 9.819, 5.455], [1.085, 6.332, 9.806], [1.06, 0.628, 12.055], [7.968, 6.648, 6.469], [6.101, 6.296, 13.403], [10.433, 0.871, 7.665], [6.603, 4.826, 8.461], [6.56, 7.138, 12.16], [10.237, 1.318, 6.11], [3.867, 4.175, 12.929], [9.696, 2.0, 13.515], [7.961, 0.103, 10.499], [2.168, 5.53, 10.664], [8.426, 7.992, 5.613], [3.668, 2.22, 11.138], [4.758, 3.192, 11.961], [3.906, 7.888, 8.019], [3.431, 6.493, 11.003], [9.047, 0.356, 5.486], [1.273, 0.52, 8.496], [5.052, 3.951, 6.64], [8.095, 9.594, 5.987], [8.754, 8.41, 8.552], [5.505, 4.059, 10.838], [3.873, 8.027, 10.979], [3.114, 2.709, 9.683], [2.573, 0.771, 5.956], [4.541, 2.48, 7.09], [5.128, 10.182, 6.12], [2.72, 9.075, 11.536], [0.38, 2.07, 12.427], [9.135, 9.072, 12.629], [7.928, 7.989, 12.51], [6.751, 4.815, 10.108], [5.274, 8.214, 11.789], [2.253, 4.316, 13.266], [2.695, 4.261, 9.815], [1.525, 5.152, 12.08], [2.347, 10.496, 7.392], [6.405, 0.212, 10.459], [4.578, 6.407, 7.87], [9.197, 2.938, 9.951], [10.393, 2.859, 11.079], [6.825, 6.302, 10.764], [8.691, 1.404, 9.798], [7.896, 7.128, 8.038], [5.435, 1.147, 6.802], [3.135, 2.264, 6.294], [9.962, 4.317, 7.082], [8.575, 10.477, 12.038], [4.354, 2.448, 8.697], [2.32, 7.533, 7.78], [6.473, 6.124, 6.112], [8.878, 5.3, 6.359], [1.109, 0.936, 5.275], [4.122, 8.526, 9.472], [0.96, 6.769, 8.256], [9.624, 3.639, 8.529], [4.681, 8.892, 7.006], [5.628, 5.337, 7.263], [1.841, 1.864, 9.2], [3.78, 10.468, 5.196], [0.067, 8.706, 11.884], [2.266, 5.084, 14.646], [1.052, 9.95, 9.689], [4.917, 5.872, 21.684], [6.172, 2.37, 23.265], [8.863, 2.096, 15.267], [7.053, 2.396, 19.789], [7.64, 5.874, 21.87], [4.918, 2.37, 21.683], [4.88, 0.621, 23.64], [4.422, 7.666, 18.263], [4.878, 7.627, 23.639], [0.287, 9.427, 17.836], [3.174, 0.417, 20.05], [9.516, 0.511, 16.291], [-0.375, 4.122, 23.631], [8.756, 7.622, 22.158], [2.998, 9.359, 17.983], [9.888, 7.564, 16.381], [5.867, 3.958, 19.366], [4.288, 0.5, 18.354], [9.647, 0.719, 18.408], [6.174, 9.369, 23.265], [5.906, 0.777, 19.54], [2.392, 2.373, 21.879], [4.921, 9.367, 21.682], [8.755, 4.122, 22.157], [-0.374, 0.622, 23.632], [0.615, 7.66, 19.633], [7.642, 9.371, 21.871], [2.95, 4.31, 19.966], [8.341, 7.65, 20.081], [3.504, 7.625, 22.169], [0.587, 0.472, 19.763], [7.322, 7.62, 23.688], [2.067, 4.122, 23.691], [5.882, 7.637, 19.844], [4.879, 4.124, 23.64], [4.731, 4.116, 16.199], [7.32, 4.122, 23.684], [0.917, 9.371, 23.265], [8.365, 4.113, 20.029], [-0.375, 7.622, 23.632], [4.529, 0.338, 16.287], [7.062, 1.438, 15.296], [6.896, 5.874, 19.594], [9.27, 3.878, 16.074], [9.297, 4.055, 18.036], [-0.332, 5.866, 21.675], [8.239, 5.963, 18.123], [0.918, 5.87, 23.264], [6.174, 5.872, 23.265], [3.153, 7.605, 19.994], [8.032, 2.267, 18.061], [0.081, 2.533, 18.268], [8.755, 0.623, 22.159], [2.39, 9.375, 21.879], [2.066, 0.623, 23.694], [2.391, 5.874, 21.878], [-0.335, 2.37, 21.677], [7.321, 0.621, 23.686], [3.506, 0.623, 22.17], [0.328, 5.4, 18.367], [9.513, 7.636, 18.373], [1.714, 9.397, 19.587], [6.949, 9.365, 19.698], [3.507, 4.124, 22.168], [2.917, 6.014, 17.886], [4.277, 4.316, 18.059], [1.723, 8.109, 15.383], [-0.333, 9.367, 21.677], [7.638, 2.371, 21.871], [0.919, 2.372, 23.263], [2.064, 7.622, 23.692], [1.841, 5.98, 19.627], [3.33, 9.457, 15.515], [5.64, 9.332, 18.084], [1.67, 10.537, 15.635], [3.983, 9.777, 13.905], [3.665, 2.361, 18.109], [6.903, 9.915, 16.203], [1.823, 2.333, 19.638], [5.523, 6.006, 18.055], [4.375, 7.914, 16.141], [5.001, 2.236, 15.077], [9.542, 9.274, 14.212], [4.895, 0.193, 11.938], [4.55, 5.9, 14.843], [5.52, 2.168, 12.893], [1.592, 2.848, 13.204], [0.228, 9.268, 15.771], [1.049, 6.0, 16.148], [8.235, 9.337, 18.121], [8.379, 0.614, 20.078]]}, "run_times": ["melt and quench of 2 cells with the learned potential PET-MAD, 64 runs (163 atoms): 3,437 to 7,328 s each on 4 vCPUs (AMD EPYC).", "r²SCAN relaxation, 128 runs (163 atoms): 124 to 927 s each on 16 vCPUs (AMD EPYC, Intel Xeon).", "HSE06 single point, 4 runs (163 atoms): 582 to 1,084 s each on 16 vCPUs (AMD EPYC, Intel Xeon)."]}